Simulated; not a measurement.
{"formula": "Bi2InO6", "space_group": "P321", "property": "electric field gradients and quadrupole couplings", "method": {"name": "r²SCAN", "program": "dft", "known_error": "In our tests on 74 crystals, 83 quadrupole couplings of various elements lay typically 10% from the measured ones, and within 25% four times in five, though small ones can be far off."}, "notes": ["The gradients are for atoms at rest. Vzz is the tensor's principal value of largest size. A coupling is the size of eQVzz/h, for the isotope's tabulated quadrupole moment Q (Stone, IAEA, INDC(NDS)-0833, 2021, and for Bi arXiv:2503.19488). A site's number counts its element's sites in the structure's order. The gradients are calculated with harder PAW data than usual, which can change the gradients at elements other than Bi by about a tenth.", "Spin–orbit coupling is left out, which can move the gradients at and beside Bi and In. In our tests it moved some heavy elements' by next to nothing, and Bi's in Bi₂Se₃ by over half."], "caution": "Some of these results are doubtful; see the notes after them.", "structure": {"cell": {"a": 9.392, "c": 4.856}, "sites": [["Bi", "3e", 0.362, 0, 0], ["Bi", "3f", 0.6967, 0, 0.5], ["In", "1a", 0, 0, 0], ["In", "2d", "1/3", "2/3", 0.4969], ["O", "6g", 0.0994, 0.2225, 0.2365], ["O", "6g", 0.1095, 0.5791, 0.265], ["O", "6g", 0.2181, 0.4402, 0.7293]], "relaxed_in": "r²SCAN", "starting_structure": "a calculated one from the Alexandria database"}, "values": {"sites": {"Bi1": {"Vzz_1e21_V_per_m2": 7.13, "asymmetry": 0.04, "Vzz_axis": "at 63° to its shortest bond (to O)", "isotope": "209Bi", "quadrupole_coupling_size_MHz": 72.7, "highest_NQR_line_MHz": 12.1}, "Bi2": {"Vzz_1e21_V_per_m2": -9.04, "asymmetry": 0.09, "Vzz_axis": "at 49° to its shortest bond (to O)", "isotope": "209Bi", "quadrupole_coupling_size_MHz": 92.3, "highest_NQR_line_MHz": 15.4}, "In1": {"Vzz_1e21_V_per_m2": 3.81, "asymmetry": 0.0, "isotope": "115In", "quadrupole_coupling_size_MHz": 71.2, "highest_NQR_line_MHz": 11.9}, "In2": {"Vzz_1e21_V_per_m2": 5.97, "asymmetry": 0.0, "isotope": "115In", "quadrupole_coupling_size_MHz": 112, "highest_NQR_line_MHz": 18.6}, "O1": {"Vzz_1e21_V_per_m2": -12.0, "asymmetry": 0.99, "isotope": "17O", "quadrupole_coupling_size_MHz": 7.44, "highest_NQR_line_MHz": 1.97}, "O2": {"Vzz_1e21_V_per_m2": -12.3, "asymmetry": 0.88, "isotope": "17O", "quadrupole_coupling_size_MHz": 7.59, "highest_NQR_line_MHz": 2.05}, "O3": {"Vzz_1e21_V_per_m2": -12.4, "asymmetry": 0.86, "isotope": "17O", "quadrupole_coupling_size_MHz": 7.69, "highest_NQR_line_MHz": 2.08}}}, "ground_state": {"method": "r²SCAN", "program": "dft", "energy_above_hull_meV_per_atom": 70, "magnetic_order": "none"}, "notes_on_the_results": {"notes": ["By Löwdin's projections, Bi1's p orbital along the axis of Vzz holds 0.51 electrons, and the two across it 0.53 each on average; Bi2's p orbital along the axis of Vzz holds 0.55 electrons, and the two across it 0.54 each on average. These counts move charge from anions to cations, so they compare only between sites with like neighbours, and to about 0.03 electron. In our tests an imbalance of under 0.2 electron followed the gradient poorly.", "At In1, In2, O1, O2 and O3, a coarser mesh of k-points may change the gradient by up to a quarter, or by 0.04 × 10²¹ V/m² where it is small.", "Where the asymmetry is near 1, Vzz's sign and axis say little.", "The remaining notes are on the crystal's structure and ground state.", "By the formula's charges, its Bi has a partly filled s shell, so in the real crystal those ions may split into two valences and open a gap. In our tests BaBiO₃, SrBiO₃ and BiO₂ were metals with one Bi site, but had gaps in lower forms with two."]}, "run_times": {"this_property": ["r²SCAN single point with electric field gradients, 2 runs (27 atoms, 800 eV cutoff): 39 s (180 k-points) and 56 s (288 k-points) on 16 vCPUs (AMD EPYC).", "r²SCAN single point (27 atoms, 270 k-points): 20 s on 16 vCPUs (AMD EPYC).", "Together these used 31 vCPU-minutes."]}}